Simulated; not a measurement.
{"formula": "LiCaN", "space_group": "Pnma", "property": "orbital make-up of the electronic states", "method": {"name": "r²SCAN, with Löwdin's projections of the states", "program": "our DFT code", "known_error": "In our tests on 61 crystals, our DFT code and VASP agreed within 0.05 eV on a centre and 1 point on a share nine times in ten, but another choice of orbitals often changes a share by 10 to 60% of itself, and typically moves a centre by 0.1 eV, or by 0.3 for an early metal's d and 0.7 for a metal's p."}, "notes": ["Our DFT code projects the states on free atoms' orbitals, made orthogonal by Löwdin's method, and our own script averages over energy, so counts and shares are approximate.", "A shell's centre is the mean energy of the middle 80% of its filled states, over all its element's atoms, and its marks are the means around their 10% and 90% points. Its count includes its share of the bonds, so a formally empty shell has one too.", "What a shell has below the lowest energy that is counted, as in the 2s bands of N, O and F, is left out, so its count can be short.", "Energies are from the valence-band top, and states are counted down to −12 eV. A shell may have gaps between its marks, so its centre is a mean and needn't be a level. Weight in a distant band can pull a mark far out, and the centre too.", "The shares of the highest filled and the lowest empty state are means over any states that are degenerate with them. Those within 0.3 eV can differ, since a flatter band nearby can outweigh that state.", "The empty d shell of Ca is projected on for the shares, and not for the counts.", "The d shell of Ca is wide enough to take in part of the neighbours' states, so its weight in the filled states can be too high.", "The remaining notes are on the crystal's structure and ground state.", "The gap in r²SCAN is typically 20 to 30% too narrow, by our tests."], "caution": "Some of these results are doubtful; see the notes after them.", "values": {"filled_shells": {"N 2p": {"electrons_per_atom": 4.9, "centre_eV": -0.8, "lower_mark_eV": -1.7, "upper_mark_eV": -0.2}}, "shares_within_0.3_eV_of_the_valence_band_top_percent": {"N 2p": 84, "Ca 3d": 11, "the rest": 4}, "shares_within_0.3_eV_of_the_conduction_band_bottom_percent": {"Ca 3d": 9, "N 2p": 6, "the rest": 85}, "shares_of_the_highest_filled_state_percent": {"N 2p": 88, "Ca 3d": 10, "the rest": 2}, "shares_of_the_lowest_empty_state_percent": {"Ca 3d": 8, "N 2p": 1, "the rest": 92}}, "structure": {"cell": {"a": 8.453, "b": 3.643, "c": 5.507}, "sites": [["Li", "4c", 0.047, 0.25, 0.074], ["Ca", "4c", 0.156, 0.25, 0.5255], ["N", "4c", 0.4075, 0.25, 0.7393]], "relaxed_in": "r²SCAN", "starting_structure": "a calculated one from the Materials Project"}, "ground_state": {"method": "r²SCAN", "program": "our DFT code", "energy_above_hull_meV_per_atom": 0, "magnetic_order": "none"}, "notes_on_the_results": {"notes": ["The rest of the states lies in shells that aren't named, such as most elements' outer s, or in no orbital, as between the atoms. At the conduction-band bottom it is so large that the named shells are a poor description. Most metals' empty p shells aren't projected on, so their neighbours' counts and shares take in part of that weight."]}, "run_times": {"this_property": ["Our DFT code, r²SCAN single point with density of states, 2 runs (12 atoms, 105 k-points, 1,050-point k-mesh for the density of states): 9 to 10 s each on 16 vCPUs (AMD EPYC).", "Of these, the runs added for the analysis of the shells (methods run: r²SCAN) used 2.4 vCPU-minutes.", "Of these, the runs added for the analysis of the band edges (methods run: r²SCAN) used 2.7 vCPU-minutes.", "A calculation may also rest on runs that weren't added for it."]}}